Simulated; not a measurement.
{"formula": "FeP4", "space_group": "P2_1/c", "property": "an insulator's quasiparticle gap, with spin–orbit coupling", "method": {"name": "G₀W₀ with spin–orbit coupling, starting from the crystal as relaxed in r²SCAN", "program": "dft", "run_in": "G₀W₀ from r²SCAN", "as_run": ["G₀W₀ from r²SCAN, by the DFT code, on the structure that r²SCAN relaxed in the DFT code, with the screening's full dependence on frequency and without phonons."], "in_general": "One step of many-body perturbation theory corrects the band edges, usually r²SCAN's. With elements beyond Ni, each then moves as spin–orbit coupling moves it in r²SCAN. Excitons and phonons are left out. On 23 heavy-atom crystals it missed measured gaps by 0.2 eV on average and 0.9 at worst, mostly too wide. Beyond those, CsF's was 0.8 too narrow. Copper's filled d levels make gaps about 1 eV too narrow, probably partly because our basis is incomplete. The DFT code calculates the quasiparticle levels, and r²SCAN's with and without the coupling. Our own scripts extrapolate the first in plane waves and k-points, interpolate them onto the crystal's denser bands, and add the coupling's effect.", "caveats": ["No parameter was fitted to measurement, but r²SCAN is G₀W₀'s usual start here because it came nearest to measured gaps in tests, which may have included this crystal."]}, "notes": ["G₀W₀ from r²SCAN, by the DFT code, on the structure that r²SCAN relaxed in the DFT code, with the screening's full dependence on frequency and without phonons."], "caution": "Some of these results are doubtful; see the notes after them.", "structure": {"cell": {"a": 4.615, "b": 13.641, "c": 6.997, "beta": 101.57}, "sites": [["Fe", "2a", 0, 0, 0], ["Fe", "4e", 0.1426, 0.1695, 0.3812], ["P", "4e", 0.0725, 0.7249, 0.8644], ["P", "4e", 0.1961, 0.5535, 0.2506], ["P", "4e", 0.2636, 0.6129, 0.6953], ["P", "4e", 0.3455, 0.1072, 0.1465], ["P", "4e", 0.3686, 0.056, 0.5706], ["P", "4e", 0.4927, 0.2195, 0.9686]], "relaxed_in": "r²SCAN", "starting_structure": "a calculated one from the Materials Project"}, "values": {"band_gap_by_G₀W₀_in_eV": 1.28, "least_direct_gap_by_G₀W₀_in_eV": 1.32, "excess_of_the_least_direct_gap_over_the_band_gap_by_G₀W₀_in_eV": 0.04}, "notes_on_the_results": {"notes": ["Band gap by G₀W₀: 1.28 eV, indirect, from a point near k = (0.2, 0, −0.38) to a point near k = (0.17, 0, −0.22). At their nearest, the two edges' k-points lie 0.14 Å⁻¹ apart. The least direct gap is 1.32 eV, at a point near k = (0.22, 0, −0.32). Other k-points, in another valley or along a flat band, lie so near an edge in energy that whether the gap is direct is too close to tell. Taken at face value, the valence band is 0.04 eV lower at Γ than at a point near k = (0.2, 0, −0.38), and the conduction band is 0.02 eV higher at the zone-boundary point k = (0, 0.5, 0) than at a point near k = (0.17, 0, −0.22). Here k is in the reciprocal axes of the conventional cell. No atom is heavy enough for spin–orbit coupling to matter, so it wasn't calculated.", "In r²SCAN, G₀W₀'s two edge states lie 1.24 eV apart. With bare exact exchange in place of r²SCAN's exchange and correlation they would lie 9.0 eV apart, so screening takes back 7.7 eV. The quasiparticles' weights Z are 0.72 at the top and 0.74 at the bottom.", "Convergence: 12 k-points, with the screening and the empty bands cut off at 100 eV, give an unconverged 1.36 eV. Extrapolating the mesh, from 6 and 12 points, changes that by −0.01 eV. Extrapolating the basis, by runs with harder PAW files and cutoffs of up to 260 eV on a coarser mesh, and by a remainder that is fitted to higher cutoffs in small cells, changes it by −0.07 eV. An edge lies between the mesh's points, where the correction is interpolated. The numerical error is about ±0.11 eV, mostly from interpolating between the mesh's k-points.", "If the gap lies between d levels of Fe, it is among the least sure in GW, and two starts can differ by over 0.5 eV. "], "on_the_method": {"caveats": ["An edge lies between the mesh's points, where the correction is interpolated. The numerical error is about ±0.11 eV, mostly from interpolating between the mesh's k-points."], "uncertainty_of_the_calculation": {"band gap": "0.11 eV"}}}, "run_times": {"this_calculation": ["G₀W₀@r²SCAN quasiparticle energies with their ground state, 3 runs (30 atoms): from 35 s (2 k-points, 1,088 bands, 100 eV screening cutoff) to 67 s (6 k-points, 1,088 bands, 100 eV screening cutoff) on 4 vCPUs (AMD EPYC), summing to 2.5 min.", "G₀W₀@r²SCAN quasiparticle energies with their ground state, 2 runs (30 atoms): 30 s (2 k-points, 2,185 bands, 165 eV screening cutoff) and 34 s (12 k-points, 1,088 bands, 100 eV screening cutoff) on 16 vCPUs (AMD EPYC).", "G₀W₀@r²SCAN quasiparticle energies with their ground state (30 atoms, 2 k-points, 4,216 bands, 260 eV screening cutoff): 2.5 min on 60 vCPUs (Intel Xeon).", "r²SCAN single point with band energies (30 atoms, 20 k-points, bands at 7 k-points): 18 s on 4 vCPUs (Intel Xeon 6975P-C).", "Together these used 3.0 vCPU-hours."]}}